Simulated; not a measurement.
{"formula": "FrLiCdS2", "space_group": "I-4m2", "property": "relaxed structure and formation energy", "method": {"name": "r²SCAN+rVV10", "program": "dft", "known_error": "On compounds with a large volume per atom in our tests, it missed measured formation enthalpies by 0.06 eV per atom and volumes by 1.7% on average."}, "notes": ["A learned potential took the relaxation's first steps, and DFT finished it. No distortion of lower symmetry was looked for, except any that an order of spins or orbitals brings, so the crystal may be unstable against one.", "The values with spin–orbit coupling rest on a further run, with no atom moved. All the others leave it out.", "The hull is built from a list of measured and predicted phases of these elements, in the same method. Most of those were relaxed by a learned potential and then loosely by DFT, which in a few left the potential's cell as it was.", "Our list of phases has no other structure of this formula, so none was compared.", "Nearly all the compounds of Fr from which the hull is built are copies of like elements' compounds, so a missing competing phase is likelier than usual.", "Francium has no stable isotope, so this crystal is radioactive.", "The gap in r²SCAN+rVV10 is typically 20 to 30% too narrow, by our tests."], "values": {"formation_energy_eV_per_atom": -1.254, "energy_above_hull_meV_per_atom": 0, "band_gap_eV": 2.48, "gap_is_direct": true, "least_direct_gap_eV": 2.48, "density_g_per_cm3": 5.21, "volume_Å3_per_atom": 25.93, "magnetic_order": "none", "formation_energy_with_spin_orbit_eV_per_atom": -1.255, "band_gap_with_spin_orbit_eV": 2.44, "least_direct_gap_with_spin_orbit_eV": 2.44, "dimensions_of_bonding": 3, "is_polar": false, "nearest_neighbours_Å": {"Cd–S": 2.54, "Li–S": 2.54, "Fr–S": 3.72}, "neighbours": {"Fr": "8 S at 3.72 Å [FrS₈ cube]", "Li": "4 S at 2.54 Å and 4 Cd at 3.01 Å [LiS₄ tetrahedron]", "Cd": "4 S at 2.54 Å and 4 Li at 3.01 Å [CdS₄ tetrahedron]", "S": "2 Li at 2.54 Å, 2 Cd at 2.54 Å and 4 Fr at 3.72 Å"}, "lowest_mixture_of_other_formulas": [{"formula": "Fr2Cd3S4", "space_group": "Ibam", "share_of_atoms": 0.45, "formation_energy_eV_per_atom": -1.044, "structure_is_by_analogy": true}, {"formula": "Li2S", "space_group": "Fm-3m", "share_of_atoms": 0.3, "formation_energy_eV_per_atom": -1.511, "structure_is_from": "the Materials Project"}, {"formula": "Fr2CdS2", "space_group": "Ibam", "share_of_atoms": 0.25, "formation_energy_eV_per_atom": -1.165, "structure_is_by_analogy": true}], "energy_above_that_mixture_meV_per_atom": -40}, "structure": {"cell": {"a": 4.254, "c": 14.328}, "sites": [["Fr", "2a", 0, 0, 0], ["Li", "2c", 0, 0.5, 0.25], ["Cd", "2d", 0, 0.5, 0.75], ["S", "4e", 0, 0, 0.3475]], "relaxed_in": "r²SCAN+rVV10", "before_relaxation": {"source": "a guess, made by putting other elements into another crystal's structure, with its cell estimated from like compounds, by learned potentials and a fit to DFT's volumes", "space_group": "I-4m2", "cell": {"a": 4.312, "c": 14.496}, "sites": [["Fr", "2a", 0, 0, 0], ["Li", "2c", 0, 0.5, 0.25], ["Cd", "2d", 0, 0.5, 0.75], ["S", "4e", 0, 0, 0.3474]]}}, "notes_on_the_results": {"notes": ["Through its 4 S, Li shares edges with 4 Cd, and corners with 4 Li (Li–S–Li 113°). Through its 4 S, Cd shares edges with 4 Li, and corners with 4 Cd (Cd–S–Cd 113°). That count leaves out Fr.", "The formation energy is relative to bcc Fr (a calculated form, as the solid has never been made), bcc Li, hcp Cd and orthorhombic S₈.", "The relaxed crystal is itself among the listed phases, one built by analogy with a form of CsLiCdS₂.", "No moments survive from a start with parallel spins.", "The band gap is direct, at Γ."]}, "run_times": {"relaxation_and_ground_state": ["The learned potential PET-MAD, first guess at the structure, which DFT may not use (5 atoms): 17 s on 4 vCPUs (AMD EPYC).", "r²SCAN+rVV10 single point, 3 runs (5 atoms): from 14 s (288 k-points) to 48 s (64 k-points, spin-polarised) on 4 vCPUs (Intel Xeon), summing to 83 s.", "r²SCAN+rVV10 relaxation (5 atoms, 64 k-points, 5 steps): 97 s on 4 vCPUs (Intel Xeon).", "r²SCAN+rVV10 single point with band energies, 2 runs (5 atoms, 64 k-points): 14 s (bands at 3 k-points) and 21 s (bands at 54 k-points) on 4 vCPUs (Intel Xeon).", "r²SCAN+rVV10+SOC single point with band energies (5 atoms, 75 k-points, bands at 7 k-points): 38 s on 4 vCPUs (Intel Xeon).", "Together these used 18 vCPU-minutes."]}}